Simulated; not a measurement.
{"formula": "Rb2MgZr2Te6", "space_group": "C2/m", "property": "orbital make-up of the electronic states", "method": {"name": "r²SCAN+rVV10, with Löwdin's projections of the states", "program": "our DFT code", "known_error": "In our tests on 61 crystals, our DFT code and VASP agreed within 0.05 eV on a centre and 1 point on a share nine times in ten, but another choice of orbitals often changes a share by 10 to 60% of itself, and typically moves a centre by 0.1 eV, or by 0.3 for an early metal's d and 0.7 for a metal's p."}, "notes": ["Our DFT code projects the states on free atoms' orbitals, made orthogonal by Löwdin's method, and our own script averages over energy, so counts and shares are approximate.", "A shell's centre is the mean energy of the middle 80% of its filled states, over all its element's atoms, and its marks are the means around their 10% and 90% points. Its count includes its share of the bonds, so a formally empty shell has one too.", "Energies are from the valence-band top, and states are counted down to −17 eV. A shell may have gaps between its marks, so its centre is a mean and needn't be a level. Weight in a distant band can pull a mark far out, and the centre too.", "The shares of the highest filled and the lowest empty state are means over any states that are degenerate with them. Those within 0.3 eV can differ, since a flatter band nearby can outweigh that state.", "The rest of the states lies in shells that aren't named, such as most elements' outer s, or in no orbital, as between the atoms. Most metals' empty p shells aren't projected on, so their neighbours' counts and shares take in part of that weight.", "These states are calculated without spin–orbit coupling, which would split Rb 4p and Te 5p.", "The remaining notes are on the crystal's structure and ground state.", "Without spin–orbit coupling, a narrow gap in r²SCAN+rVV10 of a compound of Sb, Te, Hg or Tl can be too wide as well as too narrow.", "With spin–orbit coupling a gap in r²SCAN+rVV10 is usually too narrow, so it needn't be nearer the real one than the gap without."], "values": {"filled_shells": {"Rb 4p": {"electrons_per_atom": 6.0, "centre_eV": -11.78, "lower_mark_eV": -12.0, "upper_mark_eV": -11.3}, "Zr 4d": {"electrons_per_atom": 2.7, "centre_eV": null, "lower_mark_eV": null, "upper_mark_eV": -1.4}, "Te 5s": {"electrons_per_atom": 1.8, "centre_eV": -10.67, "lower_mark_eV": -11.5, "upper_mark_eV": -9.4}, "Te 5p": {"electrons_per_atom": 4.8, "centre_eV": -2.25, "lower_mark_eV": -3.7, "upper_mark_eV": -0.9}}, "shares_within_0.3_eV_of_the_valence_band_top_percent": {"Te 5p": 93, "Zr 4d": 5, "the rest": 2}, "shares_within_0.3_eV_of_the_conduction_band_bottom_percent": {"Zr 4d": 75, "Te 5p": 13, "Te 5s": 1, "the rest": 11}, "shares_of_the_highest_filled_state_percent": {"Te 5p": 98, "the rest": 2}, "shares_of_the_lowest_empty_state_percent": {"Zr 4d": 74, "Te 5p": 12, "Te 5s": 1, "the rest": 13}}, "structure": {"cell": {"a": 7.265, "b": 12.579, "c": 8.954, "beta": 105.5}, "sites": [["Rb", "4g", 0, 0.165, 0], ["Mg", "2c", 0, 0, 0.5], ["Zr", "4h", 0, 0.3325, 0.5], ["Te", "4i", 0.28, 0, 0.3064], ["Te", "8j", 0.2335, 0.1677, 0.6925]], "relaxed_in": "r²SCAN+rVV10", "starting_structure": "a calculated one from the Alexandria database"}, "ground_state": {"method": "r²SCAN+rVV10", "program": "our DFT code", "energy_above_hull_meV_per_atom": 16, "magnetic_order": "none"}, "notes_on_the_results": {"notes": ["Part of Zr 4d lies far down, among the s bands, which pull its lower mark down to −7.3 eV, and can pull its centre too, which comes out at −2.72 eV, so neither is given as a value.", "The highest energy at which Rb 4p holds most of the states is −11.62 eV, with no empty range between that and the next filled states."]}, "run_times": {"this_property": ["Our DFT code, r²SCAN+rVV10 single point with density of states (11 atoms, 100 k-points, 567-point k-mesh for the density of states): 62 s on 16 vCPUs (Intel Xeon)."]}}